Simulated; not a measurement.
{"fragment": "ZnBr2", "formula": "ZnBr2", "face": "Mo(110)", "about": "Part of a network of reactions for the thermal atomic layer deposition of Mo on itself. The slab was cut from the crystal at rev-vdW-DF2's lattice (a = 3.149 Å), and is 6.7 Å thick, with its lowest 50% of atoms held. In rev-vdW-DF2's tests of this slab with Cl, CO and an adatom, a finer k-mesh than the energies' moved an energy of adsorption by up to 0.03 eV (1.5%), a wider cell (where the site was the same) by 0.02 eV (0.8%), and more held layers by 0.02 eV (0.9%), where the percentages are of those energies' mean size. ", "method": "Plane-wave PAW DFT. rev-vdW-DF2 made the structures and vibrations, from starts that learned potentials proposed, and r²SCAN+rVV10, optB88-vdW and RPBE are single points on those structures. optB88-vdW is close kin to rev-vdW-DF2, so their agreement shows little, and RPBE has no dispersion, so it binds large fragments too weakly. A star marks what is adsorbed. Each fragment is alone in its cell on a clean face, where a film that grows is crowded and rough. Energies are electronic, with no zero-point energy unless they say so. The slab is Mo64, with its lowest 32 atoms held, in a cell of 1.12 nm² by 27.5 Å, with a dipole correction. Its k-mesh is 2×2 shifted for structures and 3×3 for energies, which are extrapolated from a Gaussian smearing of 0.2 eV. Each energy had a search for lower electronic states. rev-vdW-DF2's also tested for a magnet, and the other methods have spin only where it found one. Free molecules and solids were relaxed in rev-vdW-DF2 too, in cells and meshes of their own, and each method has one cutoff for them and the slab. Atoms count as bonded within 1.22 times the sum of their covalent radii plus 0.1 Å, and hollows of different stacking aren't told apart. Wavenumbers are with the slab held still, so by the reduced mass the stretch of a bond to one of its atoms is too low, by up to about half where that atom is much the lighter.", "search": "The learned potential PET-MAD relaxed 112 starts, which were made by docking it at random sites. It then tried 64 changes to the lowest. Another learned potential relaxed 144 more starts. DFT relaxed 4 of the proposed structures.", "known_errors": ["Against 9 binding energies of H, O and small molecules on Ru, Rh and Ir, derived from measurements, the mean absolute error was 0.33 eV (29% of the mean size) in rev-vdW-DF2, 0.49 (43%) in r²SCAN+rVV10, 0.33 (29%) in optB88-vdW and 0.29 (25%) in RPBE. In rev-vdW-DF2, all of them were too strong. RPBE's error is mostly that of NH₃ and two alkanes, which it binds too weakly or not at all. In rev-vdW-DF2, 7 differences between them of over 0.2 eV (0.61 on average) were 25% off, and 100% had the right sign. So rev-vdW-DF2 missed our pass mark (0.2 eV and 25%, with differences under 50% off and 85% right in sign). Trends between faces are barely tested. No measured case had a halogen, a precursor or a large ligand, or was on Mo or a compound.", "In all 26 whole reactions that were checked against tabulated enthalpies (of metal halides, carbonyls and RuO₄), all four methods put the way from the gaseous precursor to the film too far uphill, by a mean 1.6 to 1.9 eV a molecule (47% to 57% of the mean size). Their spread doesn't show this error, and how it's shared among the steps is unknown.", "A random 75 early fragments were searched again, about three times as hard and from another seed. In rev-vdW-DF2 that found a state over 0.1 eV lower (3% of a mean formation energy) in 6 of them, by at most 0.8 eV. The larger ones among them had had about 50 to 65 starts on PET-MAD, where later ones have 112."], "first_starts_that_became_something_else_on_PET-MAD": {"Zn* + 2 Br*": 86, "ZnBr* + Br*": 25}, "outcome": "No minimum was found in which it stays whole. In rev-vdW-DF2 the lowest of its starts relaxed to ZnBr* + Br*.", "run_times": ["a search for a fragment's poses with the learned potential PET-MAD (67 atoms): 235 s on 16 vCPUs (AMD EPYC).", "relaxations with a learned potential, and not DFT (67 atoms): 18 s on one shared H100.", "rev-vdW-DF2 relaxation of a slab, 5 runs (64 to 67 atoms): 29 to 794 s each on 16 vCPUs (AMD EPYC, Intel Xeon).", "rev-vdW-DF2 single point on a slab, with a search for lower electronic states, 2 runs (64 atoms): 26 to 284 s each on 16 vCPUs (AMD EPYC).", "r²SCAN+rVV10 single point on a slab, with a search for lower electronic states (64 atoms): 130 s on 16 vCPUs (AMD EPYC).", "optB88-vdW single point on a slab, with a search for lower electronic states (64 atoms): 62 s on 16 vCPUs (AMD EPYC).", "RPBE single point on a slab, with a search for lower electronic states (64 atoms): 35 s on 16 vCPUs (AMD EPYC)."]}